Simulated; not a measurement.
{"formula": "Ca3Pd4Zn2", "space_group": "C2/m", "property": "plasma frequency and Fermi velocity", "method": {"name": "r²SCAN", "program": "The DFT code and BoltzTraP2 26.3.1", "known_error": "In our tests on 28 metals, its plasma frequencies missed the measured ones by 13% in the median and were mostly too high, most of all in the magnets Fe and FeSn, at 1.7 and 2.6 times the measured."}, "notes": ["BoltzTraP2 interpolated the bands from 2393 irreducible k-points. The sums over the Fermi surface are at 300 K, without spin–orbit coupling. The plasma frequency is Drude's, unscreened. All electrons are taken to have one mean free path λ, which isn't calculated. Correlations that make electrons heavier are left out."], "values": {"plasma_frequency_eV": 4.64, "rms_fermi_velocity_1e5_m_per_s": 6.71, "resistivity_times_mean_free_path_1e-16_ohm_m2": 16.5, "lowest_plasma_frequency_eV": 3.82, "highest_plasma_frequency_eV": 5.6, "resistivity_times_mean_free_path_along_best_axis_1e-16_ohm_m2": 12.2, "resistivity_times_mean_free_path_along_worst_axis_1e-16_ohm_m2": 22.8}, "structure": {"cell": {"a": 10.273, "b": 4.293, "c": 8.586, "beta": 99.28}, "sites": [["Ca", "2a", 0, 0, 0], ["Ca", "4i", 0.3784, 0, 0.6171], ["Pd", "4i", 0.0909, 0, 0.6363], ["Pd", "4i", 0.2751, 0, 0.9123], ["Zn", "4i", 0.3173, 0, 0.2212]], "relaxed_in": "r²SCAN", "starting_structure": "a calculated one from the Alexandria database"}, "ground_state": {"method": "r²SCAN", "program": "dft", "energy_above_hull_meV_per_atom": 37, "magnetic_order": "none"}, "notes_on_the_results": {"notes": ["The plasma frequency is 5.60 eV along b, 4.30 at 8° from [101] and 3.82 at 18° from [10−1], with a root mean square of 4.64. On their own k-mesh, these sums have 0.38 states per eV and atom at the Fermi level.", "The resistivity times λ is 12.2 × 10⁻¹⁶ Ω m² along b, 17.8 at 4° from [101] and 22.8 at 6° from [10−1], with a harmonic mean of 16.5."]}, "run_times": {"this_property": ["r²SCAN single point with band energies, 8 runs (9 atoms, 240 k-points): from 10 s (bands at 128 k-points) to 31 s (bands at 1,197 k-points) on 16 vCPUs (AMD EPYC), summing to 3.0 min.", "BoltzTraP2, band interpolation and Boltzmann transport, 4 runs (9 atoms, 5 bands): from 5 s (128 irreducible k-points) to 30 s (2,393 irreducible k-points) on 4 vCPUs (AMD EPYC), summing to 48 s.", "Together these used 52 vCPU-minutes."]}}